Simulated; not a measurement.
{"formula": "YZnSn", "space_group": "P6_3/mmc", "property": "vacancy", "of": {"defect": "Zn vacancy", "charge": 0}, "method": {"name": "r²SCAN supercell, relaxed in a fixed cell", "program": "dft", "known_error": "In 25 pure metals the vacancy's energy was 0.3 eV from the measured one on average and up to 1.1 eV off; no alloy or metallic compound was checked, and of magnetic compounds only two oxides, whose O vacancies were 0.3 and 0.9 eV too high."}, "notes": ["It is in a supercell of 84 atoms that repeats every 11.8 Å.", "Its cell was run without spin, so no moment was looked for.", "In the compound the chemical potential of Zn is at most its element's, and wherever it is lower, the vacancy costs less by as much.", "The values leave out spin–orbit coupling."], "caution": "Some of these results are doubtful; see the notes after them.", "values": {"formation_energy_with_its_atom_put_in_its_element_eV": 0.82, "the_same_with_no_atom_moved_eV": 1.07, "element_as": "hcp Zn (space group P6_3/mmc)", "change_of_net_moment_muB": null}, "structure": {"cell": {"a": 4.454, "c": 16.166}, "sites": [["Y", "2a", 0, 0, 0], ["Y", "2b", 0, 0, 0.25], ["Zn", "4f", "1/3", "2/3", 0.1611], ["Sn", "4f", "1/3", "2/3", 0.6145]], "relaxed_in": "r²SCAN", "starting_structure": "a calculated one from the Materials Project"}, "ground_state": {"method": "r²SCAN", "program": "dft", "energy_above_hull_meV_per_atom": 0, "magnetic_order": "none"}, "notes_on_the_results": {"notes": ["The energy with no atom moved is rough, since it adds the gain by relaxing as found on the relaxation's coarser k-points.", "Relaxing moves the nearest atoms: 3 Sn by 0.09 Å inwards; 1 Zn by 0.11 Å outwards; 3 Y by 0.15 Å inwards.", "The final run's finer k-points raised the vacancy's energy by 0.11 eV, which is included. A learned potential (PET-OMat) gave DFT its first guess, and found no other low minimum by pushing the atoms around this vacancy."]}, "run_times": {"this_property": ["The learned potential PET-OMat, relaxations of a supercell with a vacancy (83 atoms, 1 defect position): 35 s on 16 vCPUs (Intel Xeon).", "r²SCAN relaxation in a fixed cell, 2 runs (18 k-points, 4 steps): 72 s (83 atoms) and 88 s (84 atoms) on 16 vCPUs (AMD EPYC).", "r²SCAN single point, 2 runs (12 atoms): 16 s (126 k-points) and 41 s (700 k-points) on 4 vCPUs (AMD EPYC).", "r²SCAN single point, 2 runs (83 atoms): 52 s (18 k-points) and 4.4 min (100 k-points) on 16 vCPUs.", "Together these used 2.3 vCPU-hours.", "Its runs, timed or not, include those on the perfect crystal, but not any shared ones behind its element's energy."]}}